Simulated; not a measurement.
{"formula": "Fe2P", "space_group": "P-62m", "property": "the thermal expansion, the Grüneisen parameter, and the volume and bulk modulus when warm", "method": {"name": "quasi-harmonic phonons, starting from the crystal as relaxed in r²SCAN", "program": "The DFT code; the learned potential PET-OMat", "settings": {"functional": "r2SCAN", "axes": false}, "run_in": "r²SCAN", "by_quantity": ["bulk modulus: r²SCAN, Reuss's bound at 300 K", "Grüneisen parameter: r²SCAN, quasi-harmonic to first order, at 300 K", "heat capacity: r²SCAN, quasi-harmonic to first order, at constant pressure, with the electrons' part, if any, at 300 K", "linear thermal expansion: r²SCAN, quasi-harmonic to first order, at 300 K; a mean over directions", "mean linear thermal expansion: r²SCAN, quasi-harmonic to first order; a mean over directions"], "in_general": "Phonons at a few wavevectors are calculated with the crystal pulled and pushed, after relaxing it in the chosen functional. Grüneisen's relation gives the expansion, at the volume of 0 K. Further anharmonicity and magnetic disorder are left out. For 50 simple crystals at 300 K, PBEsol and r²SCAN were typically 5–10% off measurement, and one time in ten a quarter off (Adachi, 2009; Corruccini and Gniewek, 1961; others). The DFT code gives the forces and stresses. Our own scripts take the compliance and the phonons by finite differences, and sum over the modes. Learned potentials, on structures that they relaxed, usually guide the choice of wavevectors and swelling.", "caveats": ["Learned potentials only chose its wavevectors and screened its stability.", "Here the full approximation takes each frequency as a straight line in the strain. In our test on seven cubic crystals, a fifth to a third of its rise over the first-order value came from that simplification.", "Those differ slightly, which adds to the error of any difference between the runs, and can by itself fail a check.", "This first-order formula was chosen here over the full quasi-harmonic one because it matched measured expansions better, and this crystal may have been among those compared."]}, "notes": ["Thermal expansion, quasi-harmonic to first order, in the DFT code with r²SCAN. The phonons are frozen waves at 2 special wavevectors, in supercells of up to 18 atoms, with the crystal pulled and pushed by up to 0.8%. The wavevectors were chosen by the learned potential PET-OMat, which gives 10.7 × 10⁻⁶/K for the mean coefficient, on a structure that the potential relaxed and DFT didn't. In our tests such a set typically missed a denser one's mean coefficient by 1%, and one time in ten by 4%."], "values": {"mean_linear_thermal_expansion_at_300_K_by_r²SCAN_in_10⁻⁶/K": 11.6, "mean_linear_thermal_expansion_from_300_to_1000_K_by_r²SCAN_in_10⁻⁶/K": 13.0, "mean_Grüneisen_parameter_at_300_K_by_r²SCAN": 2.2, "thermal_pressure_coefficient_at_300_K_by_r²SCAN_in_MPa/K": 7.38, "Reuss_bulk_modulus_at_300_K_by_r²SCAN_in_GPa": "205.0 (and 219.7 at 0 K without vibrations)", "heat_capacity_at_constant_pressure_at_300_K_by_r²SCAN_in_J/(K·mol_of_atoms)": 22.8, "volume_at_300_K_with_vibrations_by_r²SCAN_in_Å³_per_atom": "11.1 (and 10.95 without them)", "mean_linear_thermal_expansion_at_300_K_in_the_full_quasi-harmonic_approximation_by_r²SCAN_in_10⁻⁶/K": 12.5, "share_of_the_positive_part_of_the_expansion_at_300_K_that_modes_with_a_negative_Grüneisen_parameter_cancel_by_r²SCAN_in_%": 0}, "structure": {"cell": {"a": 5.783, "c": 3.403}, "sites": [["Fe", "3f", 0.413, 0, 0], ["Fe", "3g", 0.7429, 0, 0.5], ["P", "1a", 0, 0, 0], ["P", "2d", "1/3", "2/3", 0.5]], "relaxed_in": "r²SCAN", "starting_structure": "a measured one from the Crystallography Open Database"}, "notes_on_the_results": {"notes": ["At 300 K the mean linear coefficient is 11.6 × 10⁻⁶/K. The mean coefficient is 5.7 at 100 K, 10.0 at 200 K, 12.3 at 400 K, 12.7 at 500 K, 13.2 at 700 K, 13.6 at 1000 K and 13.9 at 1300 K, and averages 13.0 from 300 to 1000 K. The modes and the stiffness are kept as at 0 K, so a real crystal's coefficient usually rises further when hot.", "At 300 K the coefficient is the mean Grüneisen parameter, 2.20, times the heat capacity, 3.35 J/(K cm³), over three times the bulk modulus, 212.1 GPa by Reuss's bound, all at the volume that zero-point motion gives at 0 K. The first two multiply to the thermal pressure coefficient, by which the pressure rises at fixed volume: 7.38 MPa/K. The full quasi-harmonic approximation, which lets the crystal soften as it swells, gives 12.5 × 10⁻⁶/K, which is no surer. Here the full approximation takes each frequency as a straight line in the strain. In our test on seven cubic crystals, a fifth to a third of its rise over the first-order value came from that simplification.", "The lowest third of the modes, at 146 cm⁻¹ on average and with 88% of their kinetic energy on Fe, have a Grüneisen parameter of 2.34, and add 4.4 × 10⁻⁶/K to the mean coefficient. For the middle third (231 cm⁻¹, 78% on Fe) those are 2.12 and 3.8, and for the highest (372 cm⁻¹, 67% on P) 2.08 and 3.1. In our test, a finer set of wavevectors typically moved such a parameter by under 0.1, but by up to 0.4, and a frequency by up to 6%. The electrons add 0.3 × 10⁻⁶/K to the mean coefficient. No mode at these wavevectors has a negative Grüneisen parameter.", "Zero-point motion changes the static crystal's volume by +0.67%, and warming to 300 K by a further +0.64%, which makes 11.10 Å³ per atom. That takes the bulk modulus from the static crystal's 219.7 GPa to 205.0. The heat capacity at 300 K is 22.3 J/(K·mol of atoms) at constant volume, and 22.8 at constant pressure. Of each, 0.4 is the electrons'.", "The calculated modes' frequencies follow, in cm⁻¹ at the volume of 0 K, with each one's Grüneisen parameter under an even pressure in brackets. At M, which stands for 50.0% of the zone: 114 (1.81), 118 (2.15), 126 (1.98), 127 (2.41), 137 (3.39), 156 (2.57), 171 (2.54), 186 (2.57), 194 (2.52), 199 (1.87), 200 (1.87), 210 (1.93), 219 (2.51), 223 (2.30), 231 (2.69), 249 (2.04), 264 (2.04), 278 (1.96), 292 (2.20), 293 (2.00), 324 (2.38), 330 (2.30), 396 (2.15), 416 (1.97), 418 (1.92), 423 (1.79), 448 (2.04). At L, which stands for 50.0% of the zone: 107 (1.55), 120 (1.60), 140 (2.94), 142 (2.65), 147 (2.14), 151 (3.73), 156 (2.21), 160 (1.71), 181 (2.51), 186 (1.69), 193 (1.82), 205 (2.41), 209 (1.92), 226 (1.89), 232 (1.86), 270 (2.27), 272 (2.11), 295 (1.71), 297 (2.02), 304 (1.94), 343 (2.27), 349 (2.21), 377 (2.48), 395 (2.15), 416 (1.85), 417 (2.13), 461 (2.08).", "In DFT the crystal is stable at the wavevectors that were calculated, near the volume that zero-point motion gives it, and hasn't been tested elsewhere. The electrons are smeared by 0.25 eV, which can hide an instability that comes from states near the Fermi level. The crystal is stable throughout the zone in the learned potential PET-OMat, on a structure that the potential relaxed and DFT didn't. Left out are defects, melting and other changes of phase, and any anharmonicity beyond the modes' shift with strain. The spins keep their order at 0 K, so what its loss does to the volume, which makes Invar and other magnets shrink, is left out too."], "on_the_method": {"caveats": ["The wavevectors were chosen by the learned potential PET-OMat, which gives 10.7 × 10⁻⁶/K for the mean coefficient, on a structure that the potential relaxed and DFT didn't. In our tests such a set typically missed a denser one's mean coefficient by 1%, and one time in ten by 4%.", "For the middle third (231 cm⁻¹, 78% on Fe) those are 2.12 and 3.8, and for the highest (372 cm⁻¹, 67% on P) 2.08 and 3.1. In our test, a finer set of wavevectors typically moved such a parameter by under 0.1, but by up to 0.4, and a frequency by up to 6%."]}}, "run_times": {"this_calculation": ["The learned potential PET-OMat, relaxation, and quasi-harmonic phonons in supercells (9-atom unit cell): 50 s on 4 vCPUs (AMD EPYC).", "r²SCAN single point, 9 runs (9 atoms, 832 k-points, spin-polarised): 35 to 68 s each on 4 vCPUs, summing to 8.0 min.", "r²SCAN single point, 17 runs (18 atoms, spin-polarised): from 34 s (144 k-points) to 2.1 min (150 k-points) on 16 vCPUs, summing to 20 min.", "r²SCAN single point, 3 runs (9 atoms, 832 k-points, spin-polarised): 78 to 84 s each on 4 vCPUs (AMD EPYC), summing to 4.1 min.", "r²SCAN single point, 17 runs (18 atoms, spin-polarised): from 1.8 min (144 k-points) to 5.9 min (150 k-points) on 16 vCPUs, summing to 54 min.", "Together these used 21 vCPU-hours."]}}